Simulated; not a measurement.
{"material": "amorphous SiO₂/largely crystalline HfO₂ with an oxide layer of 50% Po and 50% Th", "family": "dipole layers between amorphous silica and largely crystalline hafnia", "design": {"dopant": "Th", "codopant": "Po", "share": 50}, "added_cations_1e14_per_cm2": {"Po": 3.63, "Th": 3.63}, "method": "Learned potentials made this structure. NEP89 quenched the two films, and PET-MAD relaxed them, and then, with every mass set to 25 u, melted the middle of the stack at 5000 K, held it at 3200 K for 4.5 ps, cooled it to 1400 K in 9 ps and then to 100 K, and relaxed it. r²SCAN at 500 eV (PAW, Γ point, dipole correction) then relaxed it for up to 12 steps, towards 0.12 eV/Å. Atoms tagged 0 stayed where the potentials put them, and those tagged 2 moved as one body. The undoped stacks' and crystalline oxides' values were calculated beforehand in the DFT code, with the same PAW files. A threshold shift is the vacuum step of a blank, which is the same stack with a layer of HfO₂, less this stack's.", "check_against_measurements": "This method missed its check: for six elements, differences between mean shifts were 0.32 V off, where 0.25 was allowed and predicting no change gives 0.44. That supports a large change's direction, and not its size. The other quantities are unchecked. No measured shift was compared for Po. No measured shift was compared for Th.", "limits": "There is no silicon channel, gate metal or fixed charge, and the layer was put at the interface by hand. The potentials have no explicit long-range electrostatics. PET-MAD's energies favour large dipoles more than r²SCAN's do, so it probably exaggerates differences between layers. The slab's free faces can set its gap. The melt's height is fixed by an assumed volume for each oxide, which the added thickness mostly repeats.", "note": "This is one small glass. Its step scatters from glass to glass by 0.6 to 1.2 V, depending on the layer, so only the mean of many is a prediction. A state's shares are as the DFT code divides it among the atoms, and another division would give other shares.", "zero_of_the_shifts": "The blank only adds HfO₂ to HfO₂, which should shift nothing, yet its vacuum step lies 0.26 ± 0.05 V from that of the stack with no layer, for an unknown cause. So the zero of these shifts is unsure by about that much, and those from the blank were mostly more negative than the measured ones.", "threshold_shift_of_all_cells_V": {"mean": -0.834, "standard_error": 0.07, "cells": 127, "mean_from_the_stack_with_no_layer": -0.569}, "r2SCAN": {"vacuum_step_hafnia_less_silica_eV": -0.894, "slab_gap_eV": 1.62, "highest_filled_state_shares": {"O": 0.91, "Si": 0.0, "Hf": 0.03, "Po": 0.0, "Th": 0.06}, "lowest_empty_state_shares": {"O": 0.45, "Si": 0.01, "Hf": 0.01, "Po": 0.52, "Th": 0.01}, "threshold_shift_V": -0.964, "largest_force_left_eV_per_angstrom": 1.004, "dopants": {"Po": {"effective_coordination_number": 3.27, "oxygen_bond_angstrom": 2.041, "share_of_its_oxygens_on_Si": 0.38, "share_of_its_oxygens_on_Hf": 0.54}, "Th": {"effective_coordination_number": 5.66, "oxygen_bond_angstrom": 2.319, "share_of_its_oxygens_on_Si": 0.32, "share_of_its_oxygens_on_Hf": 0.58}}, "Si_O_Si_bridges": 40, "oxygens_on_one_Si": 16, "O_O_bonds": 0}, "structure_from_the_learned_potentials": {"cell_angstrom": [10.5, 10.5, 30.0], "elements": "O O Si O Si O O O O O Si Si O O O O O O O Si O O Si O O O O O Si O O O O Si O Si O Si O O Si O O O Si O O O Si O Si Si Si Si Si O O O O O O O O O Si Si Si Si O Si O Si Hf O O O Hf Hf O O O O O O Hf Hf O O O O O O O O O O O O O O O Hf Hf O O Hf Hf O O Hf Hf O O O Hf O O Hf Hf Hf O Hf O O O O O Hf O O Hf Hf O Hf O O O O Hf Hf O O Hf Hf O O O O O O O Po O Th O O O O O O Th Th O Po Th O Po Po", "tags": "000100110111100000111011001101010000010101100100101111111100111110000000112212212121222121111221222222112111122221221122112121122211211112121112111111111111111111111111", "positions_angstrom": [[3.497, 2.172, 6.362], [4.709, 10.22, 8.689], [0.591, 2.062, 8.724], [7.383, 2.51, 9.553], [2.102, 1.363, 6.372], [1.678, 7.81, 5.264], [0.958, 2.216, 10.304], [2.705, 2.831, 12.81], [9.574, 1.588, 8.38], [8.858, 0.463, 10.535], [6.04, 3.404, 9.31], [10.168, 7.311, 12.114], [5.619, 3.925, 10.775], [1.025, 2.388, 5.707], [9.637, 4.157, 6.455], [4.038, 8.484, 5.916], [7.383, 0.137, 8.331], [5.687, 0.768, 6.522], [3.946, 0.6, 11.01], [5.017, 5.296, 11.428], [9.965, 6.474, 10.703], [10.448, 8.305, 8.997], [4.747, 9.917, 10.299], [1.235, 7.431, 12.532], [1.365, 6.654, 7.645], [8.922, 6.267, 8.076], [9.619, 8.86, 11.959], [2.096, 7.464, 9.904], [2.509, 8.99, 6.022], [7.682, 8.032, 15.353], [2.26, 10.498, 5.497], [6.248, 9.514, 10.783], [4.19, 7.248, 8.293], [8.236, 1.189, 9.199], [9.948, 6.637, 5.729], [6.011, 10.142, 7.663], [7.526, 5.428, 6.035], [3.654, 7.175, 9.811], [5.747, 3.474, 6.437], [3.795, 3.833, 15.162], [4.978, 2.168, 6.976], [2.448, 10.265, 13.239], [10.406, 0.983, 12.509], [4.911, 2.234, 8.62], [9.001, 5.64, 6.584], [7.922, 7.803, 10.03], [5.216, 6.1, 6.397], [1.629, 1.094, 7.921], [10.13, 10.266, 11.356], [0.963, 3.523, 8.084], [6.716, 8.765, 14.305], [9.296, 7.189, 9.387], [8.913, 2.857, 16.354], [3.129, 4.156, 13.68], [6.832, 8.027, 11.233], [3.82, 5.719, 10.425], [6.169, 2.278, 15.033], [4.755, 9.8, 17.282], [6.573, 4.87, 8.49], [2.074, 9.091, 7.575], [2.839, 10.267, 19.124], [6.965, 10.362, 14.324], [1.103, 10.158, 10.764], [10.435, 3.394, 16.323], [7.354, 1.42, 14.39], [6.244, 4.941, 6.883], [4.938, 7.596, 6.925], [1.471, 7.997, 8.57], [6.199, 8.6, 7.197], [1.042, 6.544, 6.046], [1.518, 5.007, 5.762], [0.704, 3.779, 6.482], [6.394, 8.98, 20.563], [1.857, 5.086, 14.052], [6.381, 6.499, 22.921], [9.881, 3.976, 22.731], [6.502, 3.819, 20.65], [8.13, 5.383, 23.213], [8.126, 9.263, 24.667], [6.378, 4.93, 18.913], [6.38, 3.974, 22.729], [7.997, 5.224, 21.081], [2.88, 6.498, 22.922], [1.214, 10.346, 21.098], [4.63, 5.384, 23.213], [1.129, 0.136, 23.199], [8.133, 6.824, 24.733], [1.013, 3.404, 19.056], [9.879, 1.255, 22.913], [1.681, 1.417, 17.498], [4.651, 4.86, 20.996], [8.697, 1.611, 15.297], [9.983, 3.65, 13.657], [4.628, 9.264, 24.67], [4.63, 6.823, 24.736], [1.047, 2.508, 21.199], [6.377, 9.227, 22.717], [4.628, 4.01, 24.682], [9.88, 6.501, 22.911], [4.628, 1.568, 24.727], [9.88, 9.23, 22.715], [6.381, 7.973, 24.303], [2.185, 1.184, 11.732], [8.378, 7.914, 20.443], [2.88, 9.224, 22.716], [7.98, 6.349, 19.232], [10.074, 3.823, 20.622], [6.047, 2.115, 19.779], [4.878, 6.384, 17.089], [1.129, 5.384, 23.212], [9.88, 7.971, 24.298], [1.131, 4.01, 24.684], [1.129, 1.567, 24.729], [1.374, 5.586, 16.8], [2.88, 7.973, 24.304], [2.879, 1.25, 22.911], [0.14, 7.836, 15.665], [4.631, 0.812, 18.839], [9.88, 2.717, 24.311], [6.38, 2.716, 24.309], [1.137, 5.201, 21.073], [1.379, 1.242, 19.485], [8.129, 4.01, 24.685], [8.256, 2.306, 17.742], [2.878, 3.974, 22.728], [6.305, 7.54, 19.086], [3.141, 7.648, 18.732], [4.628, 0.134, 23.197], [1.125, 6.822, 24.733], [6.379, 1.251, 22.915], [7.949, 1.196, 19.409], [2.668, 3.81, 20.614], [8.129, 1.568, 24.731], [2.924, 8.922, 20.591], [8.075, 10.357, 21.083], [6.546, 10.279, 18.985], [4.582, 7.686, 20.859], [1.128, 9.262, 24.669], [10.011, 9.22, 20.485], [8.13, 0.137, 23.198], [3.321, 2.121, 19.859], [4.721, 10.281, 20.939], [4.664, 6.312, 19.304], [2.88, 2.716, 24.307], [4.584, 2.41, 17.499], [4.12, 8.449, 10.692], [6.036, 6.563, 11.287], [9.425, 6.488, 13.249], [10.431, 8.504, 18.578], [5.133, 8.421, 14.664], [4.372, 4.995, 12.879], [2.863, 8.331, 13.328], [1.16, 7.877, 20.67], [2.179, 3.395, 17.012], [7.659, 1.966, 12.872], [8.348, 2.73, 20.657], [8.033, 4.193, 15.94], [9.679, 5.201, 19.163], [3.087, 4.946, 18.924], [9.902, 0.505, 19.337], [5.769, 3.894, 16.407], [1.038, 6.458, 18.806], [7.071, 8.23, 12.812], [3.93, 8.164, 16.56], [10.303, 5.514, 15.034], [8.78, 6.856, 17.429], [9.36, 2.757, 12.074], [9.21, 8.701, 16.704]]}, "structure_after_r2SCAN": {"cell_angstrom": [10.5, 10.5, 30.0], "elements": "O O Si O Si O O O O O Si Si O O O O O O O Si O O Si O O O O O Si O O O O Si O Si O Si O O Si O O O Si O O O Si O Si Si Si Si Si O O O O O O O O O Si Si Si Si O Si O Si Hf O O O Hf Hf O O O O O O Hf Hf O O O O O O O O O O O O O O O Hf Hf O O Hf Hf O O Hf Hf O O O Hf O O Hf Hf Hf O Hf O O O O O Hf O O Hf Hf O Hf O O O O Hf Hf O O Hf Hf O O O O O O O Po O Th O O O O O O Th Th O Po Th O Po Po", "tags": "000100110111100000111011001101010000010101100100101111111100111110000000112212212121222121111221222222112111122221221122112121122211211112121112111111111111111111111111", "positions_angstrom": [[3.497, 2.172, 6.362], [4.709, 10.22, 8.689], [0.591, 2.062, 8.724], [7.406, 2.524, 9.525], [2.102, 1.363, 6.372], [1.678, 7.81, 5.264], [0.963, 2.284, 10.308], [2.864, 2.874, 12.774], [9.574, 1.588, 8.38], [8.871, 0.449, 10.511], [6.049, 3.396, 9.282], [10.241, 7.344, 12.135], [5.65, 3.924, 10.736], [1.025, 2.388, 5.707], [9.637, 4.157, 6.455], [4.038, 8.484, 5.916], [7.383, 0.137, 8.331], [5.687, 0.768, 6.522], [3.941, 0.567, 11.045], [5.123, 5.325, 11.36], [9.881, 6.498, 10.757], [10.448, 8.305, 8.997], [4.742, 9.898, 10.311], [1.379, 7.48, 12.284], [1.365, 6.654, 7.645], [8.922, 6.267, 8.076], [9.752, 8.912, 11.985], [2.103, 7.454, 9.884], [2.509, 8.99, 6.022], [8.195, 8.528, 15.173], [2.26, 10.498, 5.497], [6.25, 9.512, 10.805], [4.19, 7.248, 8.293], [8.236, 1.189, 9.199], [9.948, 6.637, 5.729], [6.011, 10.142, 7.663], [7.526, 5.428, 6.035], [3.659, 7.185, 9.819], [5.747, 3.474, 6.437], [4.109, 3.83, 15.042], [4.978, 2.168, 6.976], [2.197, 10.326, 13.375], [10.41, 1.078, 12.415], [4.911, 2.234, 8.62], [9.001, 5.64, 6.584], [7.956, 7.909, 9.914], [5.216, 6.1, 6.397], [1.629, 1.094, 7.921], [10.184, 10.31, 11.307], [0.963, 3.523, 8.084], [7.05, 8.874, 14.085], [9.304, 7.198, 9.374], [9.453, 2.464, 16.041], [3.384, 4.201, 13.594], [6.907, 8.042, 11.146], [3.852, 5.742, 10.462], [6.499, 2.355, 14.841], [5.657, 9.758, 17.092], [6.573, 4.87, 8.49], [2.074, 9.091, 7.575], [3.72, 10.088, 18.947], [7.012, 10.466, 13.809], [1.145, 10.231, 10.676], [10.981, 2.984, 15.862], [7.559, 1.458, 14.064], [6.244, 4.941, 6.883], [4.938, 7.596, 6.925], [1.471, 7.997, 8.57], [6.199, 8.6, 7.197], [1.042, 6.544, 6.046], [1.518, 5.007, 5.762], [0.704, 3.779, 6.482], [7.256, 8.792, 20.437], [2.137, 5.172, 13.93], [7.283, 6.319, 22.763], [10.783, 3.796, 22.573], [7.44, 3.687, 20.448], [9.032, 5.204, 23.055], [9.028, 9.083, 24.509], [7.321, 4.836, 18.753], [7.282, 3.794, 22.571], [8.947, 5.049, 20.893], [3.782, 6.318, 22.765], [2.088, 10.144, 20.953], [5.532, 5.204, 23.055], [2.031, -0.044, 23.041], [9.035, 6.644, 24.575], [1.826, 3.201, 18.858], [10.781, 1.075, 22.755], [2.322, 1.055, 17.351], [5.56, 4.675, 20.822], [8.964, 1.4, 14.903], [10.159, 3.791, 13.357], [5.53, 9.084, 24.513], [5.532, 6.643, 24.578], [1.916, 2.354, 21.026], [7.279, 9.047, 22.56], [5.53, 3.83, 24.524], [10.782, 6.321, 22.753], [5.53, 1.388, 24.57], [10.782, 9.05, 22.558], [7.283, 7.793, 24.146], [2.214, 1.178, 11.76], [9.112, 7.698, 20.592], [3.782, 9.044, 22.559], [8.986, 6.334, 19.091], [10.943, 3.688, 20.459], [6.956, 1.993, 19.54], [5.681, 6.292, 16.908], [2.031, 5.204, 23.054], [10.782, 7.792, 24.14], [2.033, 3.83, 24.526], [2.031, 1.387, 24.572], [1.836, 5.297, 16.645], [3.782, 7.793, 24.146], [3.781, 1.071, 22.754], [0.934, 7.987, 15.301], [5.506, 0.699, 18.677], [10.782, 2.537, 24.153], [7.282, 2.536, 24.151], [2.052, 5.032, 20.877], [2.216, 1.009, 19.364], [9.03, 3.83, 24.528], [9.166, 1.753, 17.442], [3.78, 3.794, 22.57], [7.24, 7.408, 18.89], [4.045, 7.496, 18.634], [5.53, -0.045, 23.039], [2.027, 6.643, 24.575], [7.281, 1.071, 22.757], [8.849, 0.951, 19.276], [3.58, 3.616, 20.452], [9.031, 1.388, 24.574], [3.818, 8.768, 20.431], [8.958, 10.194, 20.947], [7.416, 10.094, 18.864], [5.506, 7.519, 20.716], [2.03, 9.082, 24.512], [10.807, 8.939, 20.408], [9.032, -0.042, 23.04], [4.155, 1.907, 19.728], [5.575, 10.132, 20.789], [5.603, 6.163, 19.164], [3.782, 2.537, 24.149], [5.237, 2.322, 17.353], [4.125, 8.44, 10.706], [6.139, 6.578, 11.155], [9.721, 6.608, 13.434], [10.582, 7.807, 18.546], [5.594, 8.312, 14.594], [4.622, 5.042, 12.856], [2.349, 8.411, 13.764], [2.015, 7.739, 20.392], [2.651, 3.03, 16.724], [7.794, 2.173, 12.614], [9.275, 2.555, 20.384], [8.581, 3.861, 15.926], [10.553, 5.068, 18.948], [4.001, 4.775, 18.753], [10.782, 0.097, 19.162], [6.255, 3.904, 16.285], [2.022, 6.18, 18.688], [7.373, 8.127, 12.681], [4.751, 8.114, 16.514], [10.612, 5.273, 15.026], [9.285, 6.542, 16.718], [9.52, 2.841, 11.822], [9.735, 8.472, 16.536]]}, "run_times": ["melt and quench of 2 cells with the learned potential PET-MAD, 64 runs (168 atoms): 4,283 to 6,099 s each on 4 vCPUs (AMD EPYC).", "r²SCAN relaxation, 128 runs (168 atoms): 510 to 3,477 s each on 16 vCPUs (AMD EPYC, Intel Xeon).", "HSE06 single point, 4 runs (168 atoms): 760 to 1,526 s each on 16 vCPUs (AMD EPYC, Intel Xeon)."]}